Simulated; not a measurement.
{"material": "amorphous Hf₂P₂O₉ on GaSb", "family": "amorphous insulators on silicon, germanium and other cubic channels", "design": {"channel": "GaSb", "host": "Hf", "guest": "P", "share": 0.5, "nitrogen": 0}, "what": "one periodic stack of amorphous Hf₂P₂O₉ and GaSb(001), with two interfaces", "formula": "Ga48Hf24O120P24Sb40", "method": "A stack is periodic, with two abrupt interfaces on GaSb(001), and has no native oxide, interlayer, hydrogen or fixed charge. Both of the channel's faces end in Ga. The insulator has just enough extra anions to take the electrons of the faces' cut bonds. The insulator was melted and quenched between the faces by the learned potential PET-MAD, with every mass set to 25 u, under restraints that keep the channel whole, its back bonds free of anions, the anions apart and the film unpolarised. Then r²SCAN relaxed it for up to about eight steps at one k-point, with the channel's inner planes held, and lined up the two sides by the potentials at their atoms. The insulator's edges are medians over 6 cells of the glass alone, which PET-MAD quenched and r²SCAN relaxed. They are from PBE0 with 1/ε∞ of exact exchange, in one snapshot of PET-MAD's zero-point and 300 K vibrations. The channel's edges are HSE06's at r²SCAN's lattice, with the valence edge raised as spin–orbit coupling raises r²SCAN's. The code is our DFT code, but for the channel's lattice and spin–orbit shift and the glass's ε∞, which are VASP's.", "check_against_measurements": {"summary": "This method failed its check, against internal photoemission from one group on 12 channels and photoemission from seven groups on silicon. Between channels, a change in the insulator's conduction edge over the channel's valence edge was 0.68 eV off (root mean square), where 0.5 was allowed and predicting no change gives 0.70. A change of insulator was 0.69 eV off for electrons, against 0.64, and 0.87 for holes, against 0.92. Without silica, both were about twice as far off as predicting no change. Against internal photoemission, the conduction edges of insulators other than silica lay 0.5 eV too low on silicon, on average, and 0.5 eV too high on germanium. Barriers for holes were 0.7 eV too high on average, and Al₂O₃'s and HfO₂'s on silicon 0.9 to 2.3 eV too high. Nine of the alloy channels weren't compared, SiGe among them. The channel's gap, which the barrier for electrons subtracts, is unchecked, as are the density, the permittivity and the bonds.", "properties": {}}, "caveats": ["The potential feels no long-range field, and it sets where the ions near the interface end up, and so the interface's dipole. Melting eight pairs again in r²SCAN moved their mean barriers by up to 0.7 eV, and the standard errors leave that out.", "A stack has a gap if r²SCAN gives it over 0.3 eV at its one k-point. The others are averaged in, and the mean is unsound if they are the majority.", "By our own rule, a cell is partly crystallised if its cations' strongest Bragg peak is over half a perfect crystal's. Glassy ones have 0.15 to 0.4 of it, and some lie between.", "The hybrid's gaps of these glasses can miss those of real films by about 2 eV either way. Silica's is 9.9 eV against a measured 8.9 (Afanas'ev and Stesmans, 2000)."], "this_stack": {"electron_barrier_ev": 3.033, "hole_barrier_ev": 4.771, "r2scan_gap_at_one_k_point_ev": 1.222}, "mean_of_all_stacks": {"electron_barrier_ev": 3.108, "hole_barrier_ev": 4.695, "percent_with_a_gap": 80.0}, "partly_crystallised": false, "strongest_bragg_peak_of_the_cations": 0.151, "mean_atom_of_the_channel_faces": {"bonds_to_insulator_anions": 2.062, "bonds_to_insulator_cations": 0.0, "bonds_along_the_face": 0.0, "share_with_under_four_bonds": 0.062}, "largest_force_left_ev_angstrom": 0.041, "quench_ps": 13.8, "structure_from_learned_potential": {"lattice_angstrom": [[12.272, 0.0, 0.0], [0.0, 12.272, 0.0], [0.0, 0.0, 34.587]], "sites_fractional": [["Ga", 0.0275, 0.027, 0.4424], ["Ga", 0.2239, 0.2107, 0.4468], ["Ga", 0.9881, 0.4673, 0.4508], ["Ga", 0.2437, 0.7661, 0.4438], ["Ga", 0.51, 0.0115, 0.4365], ["Ga", 0.7844, 0.2859, 0.4504], ["Ga", 0.5401, 0.5399, 0.4336], ["Ga", 0.7367, 0.7355, 0.4429], ["Sb", 0.1254, 0.3666, 0.4026], ["Sb", 0.3659, 0.1223, 0.3975], ["Sb", 0.1191, 0.8783, 0.3969], ["Sb", 0.3763, 0.6401, 0.3985], ["Sb", 0.6361, 0.3741, 0.4002], ["Sb", 0.8764, 0.1344, 0.4029], ["Sb", 0.6327, 0.8757, 0.3968], ["Sb", 0.8803, 0.6167, 0.4035], ["Ga", 0.0004, 0.2528, 0.3557], ["Ga", 0.2485, 0.997, 0.3533], ["Ga", 0.9941, 0.7444, 0.356], ["Ga", 0.2496, 0.499, 0.3576], ["Ga", 0.4991, 0.2513, 0.3564], ["Ga", 0.757, 0.0053, 0.3556], ["Ga", 0.503, 0.7564, 0.3534], ["Ga", 0.7552, 0.5022, 0.3555], ["Sb", 0.125, 0.125, 0.3105], ["Sb", 0.375, 0.375, 0.3105], ["Sb", 0.125, 0.625, 0.3105], ["Sb", 0.375, 0.875, 0.3105], ["Sb", 0.625, 0.125, 0.3105], ["Sb", 0.875, 0.375, 0.3105], ["Sb", 0.625, 0.625, 0.3105], ["Sb", 0.875, 0.875, 0.3105], ["Ga", 0.0, 0.0, 0.2661], ["Ga", 0.25, 0.25, 0.2661], ["Ga", 0.0, 0.5, 0.2661], ["Ga", 0.25, 0.75, 0.2661], ["Ga", 0.5, 0.0, 0.2661], ["Ga", 0.75, 0.25, 0.2661], ["Ga", 0.5, 0.5, 0.2661], ["Ga", 0.75, 0.75, 0.2661], ["Sb", 0.125, 0.375, 0.2218], ["Sb", 0.375, 0.125, 0.2218], ["Sb", 0.125, 0.875, 0.2218], ["Sb", 0.375, 0.625, 0.2218], ["Sb", 0.625, 0.375, 0.2218], ["Sb", 0.875, 0.125, 0.2218], ["Sb", 0.625, 0.875, 0.2218], ["Sb", 0.875, 0.625, 0.2218], ["Ga", 0.0, 0.25, 0.1774], ["Ga", 0.25, 0.0, 0.1774], ["Ga", 0.0, 0.75, 0.1774], ["Ga", 0.25, 0.5, 0.1774], ["Ga", 0.5, 0.25, 0.1774], ["Ga", 0.75, 0.0, 0.1774], ["Ga", 0.5, 0.75, 0.1774], ["Ga", 0.75, 0.5, 0.1774], ["Sb", 0.125, 0.125, 0.1331], ["Sb", 0.375, 0.375, 0.1331], ["Sb", 0.125, 0.625, 0.1331], ["Sb", 0.375, 0.875, 0.1331], ["Sb", 0.625, 0.125, 0.1331], ["Sb", 0.875, 0.375, 0.1331], ["Sb", 0.625, 0.625, 0.1331], ["Sb", 0.875, 0.875, 0.1331], ["Ga", 0.008, 0.9938, 0.0888], ["Ga", 0.2479, 0.2524, 0.0874], ["Ga", 0.0061, 0.4971, 0.0879], ["Ga", 0.2568, 0.7428, 0.0881], ["Ga", 0.4986, 0.0007, 0.0892], ["Ga", 0.7567, 0.246, 0.0893], ["Ga", 0.5008, 0.4999, 0.0891], ["Ga", 0.7527, 0.7478, 0.0868], ["Sb", 0.1164, 0.3656, 0.0413], ["Sb", 0.3797, 0.1283, 0.0444], ["Sb", 0.1386, 0.8731, 0.0446], ["Sb", 0.376, 0.617, 0.0414], ["Sb", 0.6221, 0.3669, 0.05], ["Sb", 0.8883, 0.123, 0.0456], ["Sb", 0.6239, 0.8818, 0.0436], ["Sb", 0.8885, 0.6273, 0.0432], ["Ga", 0.9765, 0.251, 0.989], ["Ga", 0.2492, 0.0099, 0.9993], ["Ga", 0.0004, 0.7738, 0.9992], ["Ga", 0.2416, 0.4886, 0.9977], ["Ga", 0.5158, 0.2299, 0.9951], ["Ga", 0.742, 0.0274, 0.0016], ["Ga", 0.4943, 0.7575, 0.0012], ["Ga", 0.7629, 0.4791, 0.0093], ["O", 0.0835, 0.134, 0.7062], ["Hf", 0.5137, 0.6744, 0.904], ["P", 0.2705, 0.202, 0.5695], ["P", 0.5892, 0.9743, 0.7186], ["O", 0.4959, 0.7636, 0.9507], ["O", 0.3159, 0.969, 0.6474], ["P", 0.4716, 0.3572, 0.668], ["O", 0.7011, 0.6479, 0.7179], ["O", 0.4024, 0.91, 0.5432], ["P", 0.4281, 0.6875, 0.7054], ["O", 0.413, 0.7207, 0.6022], ["O", 0.8018, 0.8185, 0.4784], ["Hf", 0.9047, 0.4588, 0.7092], ["P", 0.1579, 0.5832, 0.5066], ["O", 0.6778, 0.1795, 0.9843], ["O", 0.4197, 0.7387, 0.5047], ["O", 0.3002, 0.3058, 0.4754], ["P", 0.431, 0.4255, 0.9442], ["O", 0.6284, 0.6415, 0.4656], ["O", 0.9691, 0.5341, 0.7506], ["O", 0.0307, 0.2654, 0.6513], ["O", 0.5596, 0.3835, 0.6972], ["O", 0.5069, 0.7622, 0.6833], ["O", 0.4464, 0.6215, 0.8554], ["O", 0.2795, 0.6016, 0.7939], ["Hf", 0.1827, 0.0154, 0.6807], ["O", 0.371, 0.0866, 0.889], ["O", 0.4584, 0.8046, 0.8104], ["P", 0.6863, 0.7642, 0.5713], ["Hf", 0.4335, 0.087, 0.643], ["O", 0.8553, 0.813, 0.7446], ["O", 0.6798, 0.0777, 0.6169], ["O", 0.839, 0.4279, 0.7997], ["O", 0.5643, 0.1716, 0.8679], ["O", 0.5717, 0.1311, 0.4609], ["O", 0.4739, 0.5072, 0.4805], ["P", 0.1426, 0.1539, 0.9402], ["O", 0.0867, 0.654, 0.8085], ["O", 0.4788, 0.575, 0.7097], ["O", 0.3092, 0.4366, 0.9532], ["O", 0.3596, 0.3496, 0.692], ["O", 0.1706, 0.669, 0.4745], ["O", 0.321, 0.6808, 0.6833], ["O", 0.8689, 0.1504, 0.6123], ["P", 0.7596, 0.3372, 0.805], ["O", 0.232, 0.8, 0.7963], ["O", 0.2584, 0.5121, 0.5113], ["O", 0.4873, 0.9757, 0.6049], ["P", 0.824, 0.8697, 0.9459], ["P", 0.9404, 0.6673, 0.6537], ["O", 0.977, 0.689, 0.6124], ["Hf", 0.1275, 0.9978, 0.5254], ["O", 0.0107, 0.8626, 0.5518], ["O", 0.3386, 0.1501, 0.6015], ["O", 0.2978, 0.1536, 0.6853], ["Hf", 0.1028, 0.765, 0.582], ["O", 0.2095, 0.8889, 0.5655], ["Hf", 0.4952, 0.5836, 0.6071], ["O", 0.7143, 0.2344, 0.495], ["O", 0.6803, 0.8034, 0.6135], ["O", 0.1388, 0.5836, 0.9787], ["O", 0.3344, 0.3016, 0.5559], ["O", 0.8771, 0.6273, 0.9155], ["O", 0.8953, 0.8739, 0.9834], ["O", 0.9552, 0.5092, 0.8635], ["O", 0.8519, 0.7529, 0.6659], ["O", 0.5199, 0.2952, 0.5023], ["O", 0.8874, 0.042, 0.7314], ["O", 0.07, 0.7543, 0.9528], ["O", 0.8813, 0.3812, 0.4684], ["O", 0.0613, 0.8961, 0.6923], ["O", 0.2483, 0.1152, 0.5385], ["P", 0.1891, 0.6856, 0.7857], ["O", 0.7586, 0.75, 0.9545], ["O", 0.5424, 0.9801, 0.8337], ["O", 0.3471, 0.0244, 0.7994], ["P", 0.0599, 0.2496, 0.6932], ["Hf", 0.6157, 0.5069, 0.7344], ["O", 0.5374, 0.0298, 0.6839], ["O", 0.6721, 0.8846, 0.7063], ["O", 0.7344, 0.5489, 0.9624], ["O", 0.9524, 0.4429, 0.9345], ["Hf", 0.4419, 0.1058, 0.8364], ["O", 0.4761, 0.2507, 0.8017], ["P", 0.5946, 0.1975, 0.4978], ["P", 0.766, 0.2532, 0.9627], ["O", 0.2985, 0.2418, 0.7523], ["O", 0.2562, 0.899, 0.7187], ["O", 0.9953, 0.9576, 0.4882], ["P", 0.3678, 0.1038, 0.9328], ["P", 0.1463, 0.6584, 0.9424], ["Hf", 0.6, 0.309, 0.8852], ["O", 0.1312, 0.0812, 0.9777], ["O", 0.4911, 0.2462, 0.6503], ["O", 0.821, 0.3404, 0.9901], ["O", 0.4701, 0.5198, 0.5539], ["O", 0.5659, 0.8088, 0.8716], ["O", 0.2564, 0.6837, 0.9284], ["Hf", 0.8701, 0.8884, 0.5219], ["O", 0.1626, 0.2443, 0.5865], ["Hf", 0.9476, 0.5629, 0.8072], ["P", 0.7609, 0.6373, 0.9333], ["O", 0.9673, 0.3022, 0.7172], ["Hf", 0.7351, 0.734, 0.7701], ["O", 0.1428, 0.0972, 0.4691], ["O", 0.7931, 0.2364, 0.782], ["Hf", 0.1762, 0.7628, 0.6907], ["P", 0.5588, 0.8572, 0.8316], ["P", 0.7869, 0.0958, 0.639], ["P", 0.5191, 0.3659, 0.8026], ["Hf", 0.8996, 0.9036, 0.7018], ["O", 0.7044, 0.3113, 0.9308], ["Hf", 0.5307, 0.6267, 0.5144], ["O", 0.0848, 0.2606, 0.9522], ["O", 0.0281, 0.0876, 0.5526], ["O", 0.0383, 0.6755, 0.6807], ["O", 0.8319, 0.9876, 0.6548], ["O", 0.8289, 0.6614, 0.8063], ["O", 0.4656, 0.4526, 0.7772], ["O", 0.4534, 0.3509, 0.9097], ["P", 0.9674, 0.5307, 0.9066], ["O", 0.4877, 0.374, 0.9798], ["Hf", 0.443, 0.6279, 0.8003], ["O", 0.894, 0.5517, 0.66], ["O", 0.1179, 0.1048, 0.903], ["P", 0.3947, 0.8634, 0.5031], ["O", 0.7732, 0.9926, 0.5468], ["P", 0.2862, 0.2588, 0.7111], ["O", 0.6597, 0.8372, 0.8064], ["O", 0.1955, 0.7862, 0.6309], ["O", 0.6425, 0.3713, 0.7832], ["Hf", 0.3462, 0.8692, 0.5996], ["O", 0.6007, 0.6169, 0.7804], ["O", 0.4066, 0.73, 0.7468], ["O", 0.0786, 0.5951, 0.9088], ["O", 0.1033, 0.041, 0.6325], ["O", 0.614, 0.8427, 0.5477], ["O", 0.8719, 0.8661, 0.9075], ["O", 0.8019, 0.7596, 0.5565], ["O", 0.5354, 0.4092, 0.8431], ["O", 0.3369, 0.9981, 0.9542], ["O", 0.864, 0.184, 0.9525], ["O", 0.2741, 0.1892, 0.9421], ["O", 0.1697, 0.3152, 0.7006], ["Hf", 0.0333, 0.1535, 0.6038], ["O", 0.0553, 0.5172, 0.4967], ["O", 0.1404, 0.6447, 0.5456], ["O", 0.4502, 0.4463, 0.6381], ["Hf", 0.6683, 0.7354, 0.6687], ["O", 0.732, 0.3153, 0.8464], ["O", 0.4824, 0.5368, 0.9362], ["Hf", 0.3807, 0.3924, 0.5108], ["O", 0.4737, 0.1521, 0.9488], ["O", 0.7651, 0.1734, 0.6739], ["Hf", 0.6244, 0.0032, 0.5677], ["O", 0.4789, 0.9186, 0.4775], ["O", 0.6211, 0.6054, 0.6415], ["O", 0.1622, 0.6871, 0.7424], ["O", 0.2793, 0.8718, 0.4846], ["O", 0.5776, 0.1224, 0.5335], ["Hf", 0.7849, 0.1545, 0.7312], ["O", 0.6552, 0.0642, 0.7405], ["O", 0.6755, 0.6337, 0.9017], ["O", 0.7366, 0.9577, 0.9543], ["O", 0.5008, 0.9325, 0.7451], ["O", 0.6271, 0.6512, 0.5654], ["Hf", 0.3493, 0.8923, 0.7687], ["O", 0.7584, 0.4314, 0.7219]]}, "structure_after_r2scan": {"lattice_angstrom": [[12.272, 0.0, 0.0], [0.0, 12.272, 0.0], [0.0, 0.0, 34.587]], "sites_fractional": [["Ga", 0.0208, 0.0238, 0.4411], ["Ga", 0.2187, 0.2069, 0.4455], ["Ga", 0.9791, 0.4659, 0.4498], ["Ga", 0.2364, 0.762, 0.443], ["Ga", 0.5029, 0.0098, 0.436], ["Ga", 0.7756, 0.285, 0.4493], ["Ga", 0.5329, 0.5378, 0.4323], ["Ga", 0.7304, 0.7339, 0.4424], ["Sb", 0.1202, 0.3649, 0.4031], ["Sb", 0.361, 0.1194, 0.3968], ["Sb", 0.1144, 0.8763, 0.3964], ["Sb", 0.3723, 0.641, 0.3982], ["Sb", 0.6309, 0.3739, 0.3996], ["Sb", 0.8718, 0.1343, 0.403], ["Sb", 0.6295, 0.8767, 0.3972], ["Sb", 0.8755, 0.616, 0.4038], ["Ga", 0.998, 0.2508, 0.3554], ["Ga", 0.2454, 0.9936, 0.3526], ["Ga", 0.9912, 0.7417, 0.3554], ["Ga", 0.2466, 0.4963, 0.3576], ["Ga", 0.4962, 0.2486, 0.356], ["Ga", 0.7557, 0.0043, 0.3554], ["Ga", 0.5016, 0.7564, 0.3532], ["Ga", 0.7531, 0.5003, 0.3551], ["Sb", 0.125, 0.125, 0.3105], ["Sb", 0.375, 0.375, 0.3105], ["Sb", 0.125, 0.625, 0.3105], ["Sb", 0.375, 0.875, 0.3105], ["Sb", 0.625, 0.125, 0.3105], ["Sb", 0.875, 0.375, 0.3105], ["Sb", 0.625, 0.625, 0.3105], ["Sb", 0.875, 0.875, 0.3105], ["Ga", 0.0, 0.0, 0.2661], ["Ga", 0.25, 0.25, 0.2661], ["Ga", 0.0, 0.5, 0.2661], ["Ga", 0.25, 0.75, 0.2661], ["Ga", 0.5, 0.0, 0.2661], ["Ga", 0.75, 0.25, 0.2661], ["Ga", 0.5, 0.5, 0.2661], ["Ga", 0.75, 0.75, 0.2661], ["Sb", 0.125, 0.375, 0.2218], ["Sb", 0.375, 0.125, 0.2218], ["Sb", 0.125, 0.875, 0.2218], ["Sb", 0.375, 0.625, 0.2218], ["Sb", 0.625, 0.375, 0.2218], ["Sb", 0.875, 0.125, 0.2218], ["Sb", 0.625, 0.875, 0.2218], ["Sb", 0.875, 0.625, 0.2218], ["Ga", 0.0, 0.25, 0.1774], ["Ga", 0.25, 0.0, 0.1774], ["Ga", 0.0, 0.75, 0.1774], ["Ga", 0.25, 0.5, 0.1774], ["Ga", 0.5, 0.25, 0.1774], ["Ga", 0.75, 0.0, 0.1774], ["Ga", 0.5, 0.75, 0.1774], ["Ga", 0.75, 0.5, 0.1774], ["Sb", 0.125, 0.125, 0.1331], ["Sb", 0.375, 0.375, 0.1331], ["Sb", 0.125, 0.625, 0.1331], ["Sb", 0.375, 0.875, 0.1331], ["Sb", 0.625, 0.125, 0.1331], ["Sb", 0.875, 0.375, 0.1331], ["Sb", 0.625, 0.625, 0.1331], ["Sb", 0.875, 0.875, 0.1331], ["Ga", 0.0087, 0.9931, 0.089], ["Ga", 0.2463, 0.2538, 0.0874], ["Ga", 0.0046, 0.4984, 0.0875], ["Ga", 0.2571, 0.7416, 0.0886], ["Ga", 0.4975, 0.0012, 0.0897], ["Ga", 0.7573, 0.2451, 0.0894], ["Ga", 0.5009, 0.4982, 0.0894], ["Ga", 0.7543, 0.7467, 0.0866], ["Sb", 0.1124, 0.3647, 0.0404], ["Sb", 0.3777, 0.1283, 0.0448], ["Sb", 0.1384, 0.8716, 0.0448], ["Sb", 0.3726, 0.6121, 0.0416], ["Sb", 0.6231, 0.3663, 0.049], ["Sb", 0.887, 0.1199, 0.0451], ["Sb", 0.6232, 0.8817, 0.0442], ["Sb", 0.8889, 0.6273, 0.0408], ["Ga", 0.9739, 0.2472, 0.9891], ["Ga", 0.2476, 0.0092, 0.0004], ["Ga", 0.0047, 0.7743, 0.9976], ["Ga", 0.2359, 0.4897, 0.9972], ["Ga", 0.5145, 0.2307, 0.9965], ["Ga", 0.7389, 0.0241, 0.0019], ["Ga", 0.4909, 0.7568, 0.0042], ["Ga", 0.7633, 0.4781, 0.0077], ["O", 0.0696, 0.129, 0.7069], ["Hf", 0.4921, 0.6766, 0.9066], ["P", 0.2546, 0.2026, 0.568], ["P", 0.5756, 0.978, 0.7171], ["O", 0.4835, 0.7639, 0.9536], ["O", 0.3022, 0.97, 0.6467], ["P", 0.4556, 0.358, 0.6664], ["O", 0.6857, 0.6481, 0.718], ["O", 0.3911, 0.9057, 0.5428], ["P", 0.4158, 0.6871, 0.7053], ["O", 0.4013, 0.7212, 0.6018], ["O", 0.7925, 0.8181, 0.4786], ["Hf", 0.8911, 0.4535, 0.7079], ["P", 0.1493, 0.5791, 0.5054], ["O", 0.677, 0.1741, 0.9847], ["O", 0.4114, 0.7361, 0.5032], ["O", 0.2989, 0.2993, 0.4743], ["P", 0.4218, 0.4227, 0.9444], ["O", 0.6217, 0.639, 0.4649], ["O", 0.9578, 0.5249, 0.7496], ["O", 0.0208, 0.2598, 0.6514], ["O", 0.5383, 0.381, 0.6979], ["O", 0.4947, 0.7617, 0.6834], ["O", 0.4376, 0.6196, 0.8555], ["O", 0.268, 0.6011, 0.7945], ["Hf", 0.1693, 0.0135, 0.6803], ["O", 0.3672, 0.0844, 0.8898], ["O", 0.4447, 0.8034, 0.8103], ["P", 0.6748, 0.7649, 0.5706], ["Hf", 0.418, 0.0887, 0.6415], ["O", 0.8321, 0.8134, 0.7429], ["O", 0.6693, 0.0749, 0.6178], ["O", 0.8262, 0.4268, 0.7996], ["O", 0.5562, 0.1701, 0.8669], ["O", 0.5573, 0.1326, 0.4612], ["O", 0.4658, 0.5042, 0.4793], ["P", 0.1406, 0.15, 0.9405], ["O", 0.0744, 0.6523, 0.8073], ["O", 0.4656, 0.574, 0.7096], ["O", 0.2999, 0.4324, 0.9529], ["O", 0.3366, 0.3519, 0.6858], ["O", 0.1605, 0.6658, 0.4735], ["O", 0.3091, 0.6798, 0.6831], ["O", 0.8553, 0.1543, 0.6108], ["P", 0.7481, 0.335, 0.8053], ["O", 0.2201, 0.7994, 0.7953], ["O", 0.2497, 0.5074, 0.5088], ["O", 0.4738, 0.9789, 0.604], ["P", 0.8205, 0.8654, 0.9457], ["P", 0.9288, 0.6651, 0.6532], ["O", 0.9678, 0.6843, 0.6121], ["Hf", 0.1216, 0.993, 0.5231], ["O", 0.0008, 0.8485, 0.5498], ["O", 0.3182, 0.1511, 0.6012], ["O", 0.2797, 0.155, 0.6846], ["Hf", 0.0935, 0.7581, 0.5811], ["O", 0.1977, 0.885, 0.5653], ["Hf", 0.4855, 0.5854, 0.6054], ["O", 0.7072, 0.2306, 0.494], ["O", 0.6663, 0.806, 0.6126], ["O", 0.1374, 0.5842, 0.975], ["O", 0.3196, 0.3017, 0.555], ["O", 0.8593, 0.6244, 0.9106], ["O", 0.8971, 0.8711, 0.9816], ["O", 0.9515, 0.507, 0.8625], ["O", 0.8398, 0.7514, 0.6645], ["O", 0.515, 0.2951, 0.5043], ["O", 0.8739, 0.0397, 0.7307], ["O", 0.0835, 0.7638, 0.952], ["O", 0.8736, 0.3787, 0.4675], ["O", 0.0483, 0.8941, 0.6925], ["O", 0.2366, 0.1146, 0.537], ["P", 0.178, 0.6845, 0.7852], ["O", 0.7561, 0.746, 0.9559], ["O", 0.5328, 0.979, 0.8322], ["O", 0.338, 0.0237, 0.7988], ["P", 0.0449, 0.2438, 0.6936], ["Hf", 0.6007, 0.5054, 0.7341], ["O", 0.5149, 0.036, 0.6848], ["O", 0.6582, 0.8935, 0.7009], ["O", 0.727, 0.5445, 0.9605], ["O", 0.9501, 0.452, 0.935], ["Hf", 0.4321, 0.1043, 0.8367], ["O", 0.4642, 0.2486, 0.8016], ["P", 0.5873, 0.1964, 0.4978], ["P", 0.7634, 0.248, 0.9627], ["O", 0.2989, 0.2511, 0.7501], ["O", 0.2447, 0.8974, 0.7182], ["O", 0.988, 0.9544, 0.4873], ["P", 0.3658, 0.1027, 0.9338], ["P", 0.1463, 0.6609, 0.9394], ["Hf", 0.5916, 0.3049, 0.8863], ["O", 0.1289, 0.0782, 0.978], ["O", 0.4768, 0.2476, 0.6483], ["O", 0.8179, 0.3373, 0.9893], ["O", 0.4606, 0.5192, 0.553], ["O", 0.5406, 0.8133, 0.8739], ["O", 0.2559, 0.6763, 0.9228], ["Hf", 0.8624, 0.8871, 0.5215], ["O", 0.144, 0.2439, 0.5833], ["Hf", 0.9385, 0.5575, 0.8063], ["P", 0.7486, 0.637, 0.9326], ["O", 0.9477, 0.2933, 0.7165], ["Hf", 0.721, 0.7299, 0.7714], ["O", 0.1361, 0.0933, 0.4681], ["O", 0.7817, 0.2346, 0.7822], ["Hf", 0.164, 0.761, 0.6905], ["P", 0.5433, 0.8553, 0.833], ["P", 0.7779, 0.0963, 0.6384], ["P", 0.508, 0.3633, 0.8033], ["Hf", 0.8863, 0.9024, 0.7009], ["O", 0.6983, 0.3042, 0.931], ["Hf", 0.5224, 0.6234, 0.5126], ["O", 0.0799, 0.2561, 0.9512], ["O", 0.0195, 0.0734, 0.5531], ["O", 0.0248, 0.6747, 0.681], ["O", 0.8289, 0.9895, 0.653], ["O", 0.8218, 0.6574, 0.8047], ["O", 0.454, 0.4505, 0.7781], ["O", 0.4448, 0.349, 0.9098], ["P", 0.9592, 0.5363, 0.9054], ["O", 0.4792, 0.3728, 0.9799], ["Hf", 0.4312, 0.6255, 0.8013], ["O", 0.8817, 0.5499, 0.6597], ["O", 0.1196, 0.0992, 0.9032], ["P", 0.3848, 0.8605, 0.5024], ["O", 0.7654, 0.9902, 0.5478], ["P", 0.2724, 0.2618, 0.7094], ["O", 0.6466, 0.8264, 0.8102], ["O", 0.183, 0.7848, 0.631], ["O", 0.6312, 0.3688, 0.7835], ["Hf", 0.3339, 0.8692, 0.5992], ["O", 0.5894, 0.6128, 0.7805], ["O", 0.3954, 0.7288, 0.7467], ["O", 0.0656, 0.6084, 0.9069], ["O", 0.0887, 0.0404, 0.6326], ["O", 0.6032, 0.8432, 0.5466], ["O", 0.8631, 0.8587, 0.9066], ["O", 0.7904, 0.7585, 0.5565], ["O", 0.5258, 0.405, 0.8438], ["O", 0.3366, 0.9968, 0.9551], ["O", 0.8614, 0.1799, 0.9521], ["O", 0.2712, 0.1873, 0.9431], ["O", 0.151, 0.3129, 0.7033], ["Hf", 0.0198, 0.15, 0.6022], ["O", 0.0457, 0.5143, 0.4962], ["O", 0.135, 0.6387, 0.545], ["O", 0.4423, 0.4487, 0.6366], ["Hf", 0.6564, 0.7365, 0.6685], ["O", 0.7222, 0.3135, 0.8468], ["O", 0.4718, 0.535, 0.9366], ["Hf", 0.3732, 0.389, 0.5097], ["O", 0.4716, 0.1531, 0.9489], ["O", 0.7567, 0.1724, 0.6737], ["Hf", 0.6171, 0.0017, 0.5678], ["O", 0.4675, 0.9171, 0.4768], ["O", 0.6103, 0.6082, 0.6409], ["O", 0.1524, 0.6836, 0.7419], ["O", 0.2682, 0.8691, 0.4847], ["O", 0.5724, 0.1202, 0.5334], ["Hf", 0.7757, 0.155, 0.7309], ["O", 0.6433, 0.0669, 0.7388], ["O", 0.6563, 0.6419, 0.9035], ["O", 0.7341, 0.9537, 0.9546], ["O", 0.4938, 0.9288, 0.7448], ["O", 0.615, 0.6519, 0.5648], ["Hf", 0.3389, 0.8918, 0.7683], ["O", 0.7444, 0.431, 0.7211]]}, "definitions": "The barrier for holes is the channel's valence edge less the insulator's, and that for electrons is the insulator's conduction edge less the channel's. By our own rule, the glass's valence edge passes over one filled level for every 20 anions, which in oxides usually puts it 0.2 to 0.7 eV under the highest, and with nitrogen can put it further. Its conduction edge passes over up to as many empty levels that are spread over fewer than ten atoms.", "run_times": ["r²SCAN and HSE06 on the channel's crystal in our DFT code (8 atoms): 64 s on 16 vCPUs (AMD EPYC).", "melt, quench and vibrations of the glass with PET-MAD, 6 runs (104 atoms): 1,494 to 1,848 s each on 4 vCPUs (AMD EPYC).", "r²SCAN relaxation of the glass in our DFT code, 6 runs (104 atoms): 165 to 645 s each on 16 vCPUs (AMD EPYC, Intel Xeon).", "levels of the glass in our DFT code, once with HSE06 and twice with dielectric-dependent PBE0, 6 runs (104 atoms): 415 to 674 s each on 16 vCPUs (AMD EPYC, Intel Xeon).", "melt and quench of the insulator on the channel with PET-MAD, 10 runs (256 atoms): 584 to 1,584 s each on 16 vCPUs (AMD EPYC, Intel Xeon).", "r²SCAN relaxation of the stack in our DFT code, 10 runs (256 atoms): 396 to 1,062 s each on 16 vCPUs (AMD EPYC, Intel Xeon)."]}